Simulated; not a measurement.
{"formula": "LiCaPaF8", "space_group": "I-4", "property": "spin–orbit splittings at the band edges", "method": {"name": "r²SCAN with spin–orbit coupling", "program": "dft", "known_error": "In our tests on 11 semiconductors with no atom heavier than tellurium, r²SCAN's split-off energies were typically 5% under the measured ones (in Carrier and Wei, arXiv:cond-mat/0403409), while its gaps are usually too narrow, and its spin splittings have had only one test against measurement (Sakano et al., arXiv:1205.3005)."}, "notes": ["The bands, and so the gap, were made self-consistent with spin–orbit coupling, with no atom moved.", "Coordinates of k are in the reciprocal axes of the conventional cell.", "The remaining notes are on the crystal's structure and ground state.", "Few compounds of Pa have been made, so a missing competing phase is likelier than usual.", "Where empty 5f levels set the gap, that in r²SCAN can be far narrower than a hybrid functional's, and we haven't tested it against measurement.", "With spin–orbit coupling a gap in r²SCAN is usually too narrow, so it needn't be nearer the real one than the gap without."], "structure": {"cell": {"a": 5.262, "c": 10.873}, "sites": [["Li", "2a", 0, 0, 0], ["Ca", "2c", 0, 0.5, 0.25], ["Pa", "2b", 0, 0, 0.5], ["F", "8g", 0.1679, 0.2047, 0.654], ["F", "8g", 0.1733, 0.724, 0.0763]], "relaxed_in": "r²SCAN", "starting_structure": "a calculated one, made by putting other elements into a structure from the Materials Project or the Crystallography Open Database and relaxing it with the learned potential PET-OMat"}, "values": {"r²SCAN_gap_without_the_coupling_eV": 4.82, "r²SCAN_gap_with_the_coupling_eV": 4.43, "valence_top_at": "near k = (0.46, 0.5, 0.46)", "conduction_bottom_at": "near k = (0.39, 0.07, 0.04)", "valence_spin_splitting_meV": 11, "conduction_spin_splitting_meV": 8}, "ground_state": {"method": "r²SCAN", "program": "dft", "energy_above_hull_meV_per_atom": 0, "magnetic_order": "none"}, "notes_on_the_results": {"notes": ["Without the coupling, neither edge is a threefold level that lies clear of the other bands, so no split-off energy is given.", "Spins at the valence edge: the band's two branches lie 11 meV apart. The edge is a valley away from the k-points at which time reversal makes them meet, so it has no linear coefficient. Of such points the band comes nearest to the edge at the zone-boundary point k = (0.5, 0.5, 0), 13 meV lower, near which its branches part by 2αk, with α of 0.14 eV Å along [1 −2 0] and next to nothing across it.", "Spins at the conduction edge: the band's two branches lie 8.2 meV apart. The edge is a valley away from the k-points at which time reversal makes them meet, so it has no linear coefficient."]}, "run_times": {"this_property": ["r²SCAN+SOC single point with band energies (11 atoms, 75 k-points, with a search for the band edges over many further k-points): 31 s on 16 vCPUs (Intel Xeon)."]}}